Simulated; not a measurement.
{"formula": "FeCr2O4", "space_group": "Fd-3m", "property": "relaxed structure and ground state", "method": {"name": "PBEsol", "program": "dft", "in_general": "The crystal is relaxed with density functional theory in a plane-wave PAW code, using PBEsol, a GGA functional, with spin. DFT starts from a learned potential's guess (PET-MAD or PET-OMat) where that lies near the starting structure, and from the starting structure too where the guess goes far. A few collinear magnetic orders are tried wherever a moment survives, and the relaxation keeps the starting symmetry unless such an order lowers it. All this is at 0 K, for perfectly ordered crystals, without zero-point energy, spin–orbit coupling, a Hubbard U or long-range dispersion forces.", "caveats": ["The ground state's runs didn't search the filling of the open d or f shell, so a state of lower energy, perhaps with a gap, may have been missed."]}, "caution": "Some of these results are doubtful; see the notes after them.", "structure": {"origin_choice": 2, "cell": {"a": 8.255}, "sites": [["Fe", "8a", 0.125, 0.125, 0.125], ["Cr", "16d", 0.5, 0.5, 0.5], ["O", "32e", 0.2604, 0.2604, 0.2604]], "relaxed_in": "PBEsol", "starting_structure": "a measured one from the Crystallography Open Database", "before_relaxation": {"space_group": "Fd-3m", "origin_choice": 2, "cell": {"a": 8.376}, "sites": [["Fe", "8a", 0.125, 0.125, 0.125], ["Cr", "16d", 0.5, 0.5, 0.5], ["O", "32e", 0.2627, 0.2627, 0.2627]]}}, "values": {"volume_Å3_per_atom": 10.05, "density_g_per_cm3": 5.29, "formation_energy_eV_per_atom": -1.7, "band_gap_eV": 0.0, "magnetic_order": "ferrimagnetic", "net_spin_moment_μB_per_formula_unit": 1.0, "largest_atomic_spin_moment_μB": 3.02}, "measured": ["Measured at an unlisted temperature: a = 8.376 Å (Lenaz et al., Physics and Chemistry of Minerals, 2004; COD 9007325). The relaxed volume is 4.3% smaller. In the measured cell, the relaxed fractional coordinates put every atom within 0.04 Å of its measured place."], "notes_on_the_results": {"notes": ["Relaxed FeCr₂O₄: space group Fd-3m, 14 atoms in the primitive cell, 10.05 Å³ per atom, 5.29 g/cm³", "Neighbours: Fe has 4 O at 1.94 Å [FeO₄ tetrahedron]. Cr has 6 O at 1.98 Å [CrO₆ octahedron, angles 85 to 95°]. O has 1 Fe at 1.94 Å and 3 Cr at 1.98 Å. The shortest Cr–Cr distance is 2.92 Å, Fe–Cr 3.42 Å and Fe–Fe 3.57 Å.", "Formation energy: −1.700 eV per atom, from hcp Fe (space group P6_3/mmc, antiferromagnetic in PBEsol, unlike the real metal; PBEsol puts this form 37 meV per atom lower than bcc Fe), bcc Cr (space group Im-3m) and O₂ molecules.", "Magnetism: ferrimagnetic, with a net moment of 1.00 μB per formula unit (μ₀M = 0.166 T). Spins are opposed in half of the Cr–Cr pairs at 2.92 Å and in 3/4 of the Cr–Fe pairs at 3.42 Å. The moments within atomic spheres, whose radii are about 0.4 of each atom's shortest bond and so grow with it, are Fe 3.02; Cr 2.25 and −2.27; O 0.06 μB.", "This is the lowest state found from 20 collinear starts. On the structure relaxed from parallel spins, rougher runs with fewer k-points give the states these energies in meV per Fe or Cr atom, by the share of pairs that are opposed: Cr opposed to Fe (none of Cr–Cr at 2.94 Å, all of Cr–Fe at 3.45 Å and none of Fe–Fe at 3.60 Å), −149; this order (half of Cr–Cr at 2.94 Å, 3/4 of Cr–Fe at 3.45 Å and none of Fe–Fe at 3.60 Å), −146; 2/3 of Cr–Cr at 2.94 Å, half of Cr–Fe at 3.45 Å and none of Fe–Fe at 3.60 Å, −117; parallel, 0. With each relaxed and with the full k-points, this state lies 162 meV per Fe or Cr atom below parallel spins. The order that is lowest in the list ends 7.3 meV per Fe or Cr atom above this one. The list leaves out further states, from −115 up.", "The Fe ions lie on a symmetry axis with their d level partly filled. Uniform strains that split it led to no clearly lower state, but no run started from a Jahn–Teller distortion that alternates from ion to ion. So PBEsol could have missed a gap that needs such a distortion, or an order of the orbitals or charges.", "This order strains the crystal by up to 1.9% and shifts atoms by up to 0.01 Å, which is averaged out in the structure above.", "Band gap (PBEsol): none, so it is a metal. The density of states at the Fermi level, averaged over about 0.1 eV, is 0.77 per eV per atom. Its spin polarisation is 100%, in favour of the minority spin. It is a half-metal: the majority spin has a gap of 1.44 eV, with the Fermi level 0.91 eV above the gap's lower edge."]}, "run_times": {"this_calculation": ["PBEsol single point, 26 runs: from 5 s (14 atoms, 5×5×5 k-mesh, light settings) to 63 s (28 atoms, 64 k-points, spin-polarised, light settings) on 4 vCPUs, summing to 11 min.", "PBEsol single point, 2 runs (spin-polarised): 10 s (14 atoms, 676 k-points) and 14 s (28 atoms, 64 k-points, light settings) on 16 vCPUs (AMD EPYC).", "PBEsol relaxation, 4 runs (spin-polarised): from 10 s (14 atoms, 7×7×7 k-mesh, 5 steps) to 21 min (28 atoms, 150 k-points, 7 steps) on 16 vCPUs, summing to 23 min.", "PBEsol single point with band energies, 2 runs (14 atoms, 676 k-points, spin-polarised): 11 s (bands at 27 k-points) and 16 s (bands at 189 k-points) on 16 vCPUs (AMD EPYC).", "Together these used 7.0 vCPU-hours."]}}